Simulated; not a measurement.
{"formula": "Ag2MgScF7", "space_group": "Imm2", "property": "orbital make-up of the electronic states", "method": {"name": "r²SCAN, with Löwdin's projections of the states", "program": "our DFT code", "known_error": "In our tests on 61 crystals, our DFT code and VASP agreed within 0.05 eV on a centre and 1 point on a share nine times in ten, but another choice of orbitals often changes a share by 10 to 60% of itself, and typically moves a centre by 0.1 eV, or by 0.3 for an early metal's d and 0.7 for a metal's p."}, "notes": ["Our DFT code projects the states on free atoms' orbitals, made orthogonal by Löwdin's method, and our own script averages over energy, so counts and shares are approximate.", "A shell's centre is the mean energy of the middle 80% of its filled states, over all its element's atoms, and its marks are the means around their 10% and 90% points. Its count includes its share of the bonds, so a formally empty shell has one too.", "What a shell has below the lowest energy that is counted, as in the 2s bands of N, O and F, is left out, so its count can be short.", "Energies are from the valence-band top, and states are counted down to −12 eV. A shell may have gaps between its marks, so its centre is a mean and needn't be a level. Weight in a distant band can pull a mark far out, and the centre too.", "The shares of the highest filled and the lowest empty state are means over any states that are degenerate with them. Those within 0.3 eV can differ, since a flatter band nearby can outweigh that state.", "The d shell of Sc is wide enough to take in part of the neighbours' states, so its weight in the filled states can be too high.", "The remaining notes are on the crystal's structure and ground state.", "r²SCAN puts Cu's and Ag's filled d levels too high, so such a compound's gap is typically 1 to 2 eV too narrow, and can close."], "caution": "Some of these results are doubtful; see the notes after them.", "structure": {"cell": {"a": 7.408, "b": 10.487, "c": 7.779}, "sites": [["Ag", "4c", 0.2431, 0, 0], ["Ag", "4d", 0, 0.2632, 0.2132], ["Mg", "4c", 0.2483, 0, 0.4644], ["Sc", "4d", 0, 0.2482, 0.7166], ["F", "2a", 0, 0, 0.3841], ["F", "2b", 0, 0.5, 0.0402], ["F", "4d", 0, 0.1535, 0.9452], ["F", "4d", 0, 0.349, 0.4921], ["F", "8e", 0.1983, 0.1325, 0.6393], ["F", "8e", 0.1995, 0.3674, 0.7884]], "relaxed_in": "r²SCAN", "starting_structure": "a calculated one from the Materials Cloud three-dimensional crystals database, as copied in the data set Massive Atomic Diversity"}, "values": {"filled_shells": {"Ag 4d": {"electrons_per_atom": 10.0, "centre_eV": -0.86, "lower_mark_eV": -2.3, "upper_mark_eV": -0.3}, "Sc 3d": {"electrons_per_atom": 1.0, "centre_eV": -4.8, "lower_mark_eV": -5.3, "upper_mark_eV": -3.2}, "F 2p": {"electrons_per_atom": 5.7, "centre_eV": -3.97, "lower_mark_eV": -5.1, "upper_mark_eV": -2.5}}, "shares_within_0.3_eV_of_the_valence_band_top_percent": {"Ag 4d": 82, "F 2p": 16, "Sc 3d": 1, "the rest": 1}, "shares_within_0.3_eV_of_the_conduction_band_bottom_percent": {"F 2p": 4, "Sc 3d": 2, "the rest": 94}, "shares_of_the_highest_filled_state_percent": {"Ag 4d": 81, "F 2p": 18, "the rest": 1}, "shares_of_the_lowest_empty_state_percent": {"F 2p": 2, "Sc 3d": 2, "the rest": 95}}, "ground_state": {"method": "r²SCAN", "program": "our DFT code", "energy_above_hull_meV_per_atom": 8, "magnetic_order": "none"}, "notes_on_the_results": {"notes": ["The rest of the states lies in shells that aren't named, such as most elements' outer s, or in no orbital, as between the atoms. At the conduction-band bottom it is so large that the named shells are a poor description. Most metals' empty p shells aren't projected on, so their neighbours' counts and shares take in part of that weight."]}, "run_times": {"this_property": ["Our DFT code, r²SCAN single point with density of states (22 atoms, 4×4×4 k-mesh, 9×9×9 k-mesh for the density of states): 57 s on 16 vCPUs (AMD EPYC)."]}}